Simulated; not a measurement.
{"formula": "Mg3In6Sn2", "space_group": "P1", "property": "orbital make-up of the electronic states", "method": {"name": "r²SCAN, with Löwdin's projections of the states", "program": "our DFT code", "known_error": "In our tests on 61 crystals, our DFT code and VASP agreed within 0.05 eV on a centre and 1 point on a share nine times in ten, but another choice of orbitals often changes a share by 10 to 60% of itself, and typically moves a centre by 0.1 eV, or by 0.3 for an early metal's d and 0.7 for a metal's p."}, "notes": ["Our DFT code projects the states on free atoms' orbitals, made orthogonal by Löwdin's method, and our own script averages over energy, so counts and shares are approximate.", "A shell's centre is the mean energy of the middle 80% of its filled states, over all its element's atoms, and its marks are the means around their 10% and 90% points. Its count includes its share of the bonds, so a formally empty shell has one too.", "Energies are from the Fermi level, and states are counted down to −17 eV. A shell may have gaps between its marks, so its centre is a mean and needn't be a level. Weight in a distant band can pull a mark far out, and the centre too.", "Densities of states are of both spins, and are converged to about 5%, except beside narrow peaks and in dips. Those at the Fermi level are averaged over about 0.1 eV, so beside a steep edge they take in its tail.", "The rest of the states lies in shells that aren't named, such as most elements' outer s, or in no orbital, as between the atoms. Most metals' empty p shells aren't projected on, so their neighbours' counts and shares take in part of that weight.", "These states are calculated without spin–orbit coupling, which would split In 5p and Sn 5p.", "The remaining notes are on the crystal's structure and ground state.", "r²SCAN puts grey tin, the reference for Sn, about 0.1 eV per atom too far below white tin, the metal (against the real difference in Mehl et al., arXiv:2010.07168). So a metal's formation energy can be about 0.1 eV too high for each Sn atom, as our fit to measured intermetallics also finds, with a wide scatter. That changes its energy above the hull only where elemental Sn is a competing phase."], "caution": "The crystal's structure or ground state is in some doubt; see the notes after the results.", "structure": {"cell": {"a": 6.214, "b": 7.001, "c": 8.249, "alpha": 84.05, "beta": 108.17, "gamma": 125.09}, "sites": [["Mg", "1a", 0, 0, 0], ["Mg", "1a", 0.1871, 0.1793, 0.6742], ["Mg", "1a", 0.8015, 0.842, 0.3212], ["In", "1a", 0.2774, 0.8141, 0.6077], ["In", "1a", 0.306, 0.333, 0.3333], ["In", "1a", 0.5557, 0.474, 0.0187], ["In", "1a", 0.686, 0.677, 0.6646], ["In", "1a", 0.7579, 0.2495, 0.4114], ["In", "1a", 0.9706, 0.4196, 0.8346], ["Sn", "1a", 0.1781, 0.6982, 0.2321], ["Sn", "1a", 0.5103, 0.0083, -0.0137]], "relaxed_in": "r²SCAN", "starting_structure": "a calculated one from the Alexandria database"}, "values": {"filled_shells": {"In 5s": {"electrons_per_atom": 1.4, "centre_eV": -4.92, "lower_mark_eV": -8.3, "upper_mark_eV": -1.3}, "In 5p": {"electrons_per_atom": 2.1, "centre_eV": -3.13, "lower_mark_eV": -7.6, "upper_mark_eV": -0.5}, "Sn 5s": {"electrons_per_atom": 1.6, "centre_eV": -6.85, "lower_mark_eV": -9.5, "upper_mark_eV": -2.0}, "Sn 5p": {"electrons_per_atom": 2.7, "centre_eV": -2.9, "lower_mark_eV": -6.9, "upper_mark_eV": -0.5}}, "states_at_the_fermi_level_per_eV_per_atom": 0.42, "mean_states_per_eV_per_atom_in_ranges_from_the_fermi_level": {"−1.5 to 0 eV": 0.44, "−0.3 to 0 eV": 0.44, "0 to 0.3 eV": 0.4, "0 to 1.5 eV": 0.43}, "shares_at_the_fermi_level_percent": {"In 5p": 51, "Sn 5p": 21, "In 5s": 14, "Sn 5s": 3, "the rest": 11}, "states_at_the_fermi_level_per_eV_per_atom_of_its_element": {"In 5s": 0.1, "In 5p": 0.39, "Sn 5s": 0.074, "Sn 5p": 0.48}}, "ground_state": {"method": "r²SCAN", "program": "our DFT code", "energy_above_hull_meV_per_atom": 102, "magnetic_order": "none"}, "notes_on_the_results": {"notes": ["Within 1.5 eV of the Fermi level the density of states, per eV and atom and averaged over about 0.1 eV, is highest (0.47) at −0.60 eV. Within 1.5 eV of the Fermi level it is lowest (0.39) at +0.20 eV.", "The remaining notes are on the crystal's structure and ground state.", "The crystal's relaxation moved far from the starting structure."]}, "run_times": {"this_property": ["Our DFT code, r²SCAN single point with density of states (11 atoms, 210 k-points, 1,296-point k-mesh for the density of states): 3.0 min on 16 vCPUs (AMD EPYC)."]}}